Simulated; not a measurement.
{"series": "Core levels of the products of the adsorption of InMe3 on the Cl-ended (100) faces of Si and Ge", "what_changes": "the share of Ge", "about": "These values are gathered from the members' own records, and the series may have further members that aren't given here. A pair of members is compared in the methods that have both. The methods disagree on it if two put it in opposite orders, each by more than any stated margin, and it's otherwise too close to tell if one is within that margin. Signs are counted likewise. A percentage is null where the mean size is within the margin. Agreement between methods doesn't show that they're right.", "quantities": [{"quantity": "In 3d5/2 binding energy from the clean face's vacuum level, in eV", "methods_and_checks": ["Plane-wave PAW DFT in VASP 6.6.1, as the difference of total energies with and without a core hole, corrected on a surface for the hole's periodic images. Each functional takes the same structure, which r²SCAN+rVV10 in our DFT code relaxed, mostly from a learned potential's proposal. Each element's binding energies are tied to one measured line, so the functionals' agreement on their size shows little, and it's their changes between members that test them. The runs have a frozen core, and on our test molecules r²SCAN's 2p shifts of Al, Si, P and S were on average 6 to 7% larger than all-electron PySCF's, by up to 0.6 eV, and some metals' were off by as large a share or more. A small shift whose initial- and final-state parts nearly cancel can be off by a larger one. A member with unlike atoms of an element gives the sort that its note names. Unless the quantity names an element, that atom can be of another element from one member to the next, as the one that binds comes first. Outside metals each face has its own zero, its vacuum level, so a change of binding energy between faces includes that of their potentials, and spectra wouldn't show it as it stands. Members can differ in their site and coverage, and their own records have the known errors."], "members": [{"member": "Si(100)-(2×1), with one Cl on each dimer atom", "note": "3d5/2 of In in C2H6In, bonded to 2 C, and to Cl of the surface; its sort is unchecked against measurements", "r²SCAN": 450.4, "HSE06": 450.44, "PBEsol": 450.31}, {"member": "Si₀.₅Ge₀.₅(100)-(2×1), with one Cl on each dimer atom", "note": "3d5/2 of In in CH3In, bonded to C, and to Cl and Si of the surface; its sort is unchecked against measurements", "r²SCAN": 450.27, "HSE06": 450.32, "PBEsol": 450.13}], "agreement": {"margin": 0.1, "all methods": {"on_each_member's_sign": {"agree": 2, "disagree": 0}, "on_each_pair's_order": {"agree": 1, "disagree": 0}}, "HSE06 against r²SCAN": {"on_each_member's_sign": {"agree": 2, "disagree": 0}, "on_each_pair's_order": {"agree": 1, "disagree": 0}, "mean_difference": 0.045, "mean_absolute_difference_as_percent_of_the_mean_size": 0.0, "mean_absolute_difference_in_changes_between_members_as_percent_of_their_mean_size": 7.7}, "PBEsol against r²SCAN": {"on_each_member's_sign": {"agree": 2, "disagree": 0}, "on_each_pair's_order": {"agree": 1, "disagree": 0}, "mean_difference": -0.115, "mean_absolute_difference_as_percent_of_the_mean_size": 0.0, "mean_absolute_difference_in_changes_between_members_as_percent_of_their_mean_size": 38.5}}}, {"quantity": "shift from free InMe3's In bonded to 3 C, in eV", "methods_and_checks": ["Plane-wave PAW DFT in VASP 6.6.1, as the difference of total energies with and without a core hole, corrected on a surface for the hole's periodic images. Each functional takes the same structure, which r²SCAN+rVV10 in our DFT code relaxed, mostly from a learned potential's proposal. Each element's binding energies are tied to one measured line, so the functionals' agreement on their size shows little, and it's their changes between members that test them. The runs have a frozen core, and on our test molecules r²SCAN's 2p shifts of Al, Si, P and S were on average 6 to 7% larger than all-electron PySCF's, by up to 0.6 eV, and some metals' were off by as large a share or more. A small shift whose initial- and final-state parts nearly cancel can be off by a larger one. A member with unlike atoms of an element gives the sort that its note names. Unless the quantity names an element, that atom can be of another element from one member to the next, as the one that binds comes first. Outside metals each face has its own zero, its vacuum level, so a change of binding energy between faces includes that of their potentials, and spectra wouldn't show it as it stands. Members can differ in their site and coverage, and their own records have the known errors."], "members": [{"member": "Si(100)-(2×1), with one Cl on each dimer atom", "note": "3d5/2 of In in C2H6In, bonded to 2 C, and to Cl of the surface; counted from free InMe3's In bonded to 3 C; its sort is unchecked against measurements", "r²SCAN": -0.09, "HSE06": -0.06, "PBEsol": -0.19}, {"member": "Si₀.₅Ge₀.₅(100)-(2×1), with one Cl on each dimer atom", "note": "3d5/2 of In in CH3In, bonded to C, and to Cl and Si of the surface; counted from free InMe3's In bonded to 3 C; its sort is unchecked against measurements", "r²SCAN": -0.23, "HSE06": -0.17, "PBEsol": -0.38}], "agreement": {"margin": 0.1, "all methods": {"on_each_member's_sign": {"agree": 1, "disagree": 0, "too_close_to_tell": 1}, "on_each_pair's_order": {"agree": 1, "disagree": 0}}, "HSE06 against r²SCAN": {"on_each_member's_sign": {"agree": 1, "disagree": 0, "too_close_to_tell": 1}, "on_each_pair's_order": {"agree": 1, "disagree": 0}, "mean_difference": 0.045, "mean_absolute_difference_as_percent_of_the_mean_size": 28.1, "mean_absolute_difference_in_changes_between_members_as_percent_of_their_mean_size": 21.4}, "PBEsol against r²SCAN": {"on_each_member's_sign": {"agree": 1, "disagree": 0, "too_close_to_tell": 1}, "on_each_pair's_order": {"agree": 1, "disagree": 0}, "mean_difference": -0.125, "mean_absolute_difference_as_percent_of_the_mean_size": 78.1, "mean_absolute_difference_in_changes_between_members_as_percent_of_their_mean_size": 35.7}}}, {"quantity": "C 1s binding energy from the clean face's vacuum level, in eV", "methods_and_checks": ["Plane-wave PAW DFT in VASP 6.6.1, as the difference of total energies with and without a core hole, corrected on a surface for the hole's periodic images. Each functional takes the same structure, which r²SCAN+rVV10 in our DFT code relaxed, mostly from a learned potential's proposal. Each element's binding energies are tied to one measured line, so the functionals' agreement on their size shows little, and it's their changes between members that test them. The runs have a frozen core, and on our test molecules r²SCAN's 2p shifts of Al, Si, P and S were on average 6 to 7% larger than all-electron PySCF's, by up to 0.6 eV, and some metals' were off by as large a share or more. A small shift whose initial- and final-state parts nearly cancel can be off by a larger one. A member with unlike atoms of an element gives the sort that its note names. Unless the quantity names an element, that atom can be of another element from one member to the next, as the one that binds comes first. Outside metals each face has its own zero, its vacuum level, so a change of binding energy between faces includes that of their potentials, and spectra wouldn't show it as it stands. Members can differ in their site and coverage, and their own records have the known errors."], "members": [{"member": "Si(100)-(2×1), with one Cl on each dimer atom", "note": "1s of C in CH3, bonded to 3 H, and to Si of the surface; its sort is unchecked against measurements", "r²SCAN": 289.41, "HSE06": 289.47, "PBEsol": 289.36}, {"member": "Si₀.₅Ge₀.₅(100)-(2×1), with one Cl on each dimer atom", "note": "1s of C in CH3In, bonded to 3 H and In; its sort is unchecked against measurements", "r²SCAN": 288.78, "HSE06": 288.84, "PBEsol": 288.85}], "agreement": {"margin": 0.1, "all methods": {"on_each_member's_sign": {"agree": 2, "disagree": 0}, "on_each_pair's_order": {"agree": 1, "disagree": 0}}, "HSE06 against r²SCAN": {"on_each_member's_sign": {"agree": 2, "disagree": 0}, "on_each_pair's_order": {"agree": 1, "disagree": 0}, "mean_difference": 0.06, "mean_absolute_difference_as_percent_of_the_mean_size": 0.0, "mean_absolute_difference_in_changes_between_members_as_percent_of_their_mean_size": 0.0}, "PBEsol against r²SCAN": {"on_each_member's_sign": {"agree": 2, "disagree": 0}, "on_each_pair's_order": {"agree": 1, "disagree": 0}, "mean_difference": 0.01, "mean_absolute_difference_as_percent_of_the_mean_size": 0.0, "mean_absolute_difference_in_changes_between_members_as_percent_of_their_mean_size": 19.0}}}, {"quantity": "shift from free InMe3's C bonded to 3 H and In, in eV", "methods_and_checks": ["Plane-wave PAW DFT in VASP 6.6.1, as the difference of total energies with and without a core hole, corrected on a surface for the hole's periodic images. Each functional takes the same structure, which r²SCAN+rVV10 in our DFT code relaxed, mostly from a learned potential's proposal. Each element's binding energies are tied to one measured line, so the functionals' agreement on their size shows little, and it's their changes between members that test them. The runs have a frozen core, and on our test molecules r²SCAN's 2p shifts of Al, Si, P and S were on average 6 to 7% larger than all-electron PySCF's, by up to 0.6 eV, and some metals' were off by as large a share or more. A small shift whose initial- and final-state parts nearly cancel can be off by a larger one. A member with unlike atoms of an element gives the sort that its note names. Unless the quantity names an element, that atom can be of another element from one member to the next, as the one that binds comes first. Outside metals each face has its own zero, its vacuum level, so a change of binding energy between faces includes that of their potentials, and spectra wouldn't show it as it stands. Members can differ in their site and coverage, and their own records have the known errors."], "members": [{"member": "Si(100)-(2×1), with one Cl on each dimer atom", "note": "1s of C in CH3, bonded to 3 H, and to Si of the surface; counted from free InMe3's C bonded to 3 H and In; its sort is unchecked against measurements", "r²SCAN": 0.06, "HSE06": 0.08, "PBEsol": -0.11}, {"member": "Si₀.₅Ge₀.₅(100)-(2×1), with one Cl on each dimer atom", "note": "1s of C in CH3In, bonded to 3 H and In; counted from free InMe3's C bonded to 3 H and In; its sort is unchecked against measurements", "r²SCAN": -0.57, "HSE06": -0.55, "PBEsol": -0.63}], "agreement": {"margin": 0.1, "all methods": {"on_each_member's_sign": {"agree": 1, "disagree": 0, "too_close_to_tell": 1}, "on_each_pair's_order": {"agree": 1, "disagree": 0}}, "HSE06 against r²SCAN": {"on_each_member's_sign": {"agree": 1, "disagree": 0, "too_close_to_tell": 1}, "on_each_pair's_order": {"agree": 1, "disagree": 0}, "mean_difference": 0.02, "mean_absolute_difference_as_percent_of_the_mean_size": 6.3, "mean_absolute_difference_in_changes_between_members_as_percent_of_their_mean_size": 0.0}, "PBEsol against r²SCAN": {"on_each_member's_sign": {"agree": 1, "disagree": 0, "too_close_to_tell": 1}, "on_each_pair's_order": {"agree": 1, "disagree": 0}, "mean_difference": -0.115, "mean_absolute_difference_as_percent_of_the_mean_size": 36.5, "mean_absolute_difference_in_changes_between_members_as_percent_of_their_mean_size": 17.5}}}, {"quantity": "shift from the substrate's own line, of a surface atom that the species has changed, in eV", "methods_and_checks": ["Plane-wave PAW DFT in VASP 6.6.1, as the difference of total energies with and without a core hole, corrected on a surface for the hole's periodic images. Each functional takes the same structure, which r²SCAN+rVV10 in our DFT code relaxed, mostly from a learned potential's proposal. Each element's binding energies are tied to one measured line, so the functionals' agreement on their size shows little, and it's their changes between members that test them. The runs have a frozen core, and on our test molecules r²SCAN's 2p shifts of Al, Si, P and S were on average 6 to 7% larger than all-electron PySCF's, by up to 0.6 eV, and some metals' were off by as large a share or more. A small shift whose initial- and final-state parts nearly cancel can be off by a larger one. A member with unlike atoms of an element gives the sort that its note names. Unless the quantity names an element, that atom can be of another element from one member to the next, as the one that binds comes first. Outside metals each face has its own zero, its vacuum level, so a change of binding energy between faces includes that of their potentials, and spectra wouldn't show it as it stands. Members can differ in their site and coverage, and their own records have the known errors."], "members": [{"member": "Si(100)-(2×1), with one Cl on each dimer atom", "note": "2p3/2 of surface Si bonded to 3 Si, and to C of the species; its sort is unchecked against measurements", "r²SCAN": 0.2, "HSE06": 0.2, "PBEsol": 0.17}, {"member": "Si₀.₅Ge₀.₅(100)-(2×1), with one Cl on each dimer atom", "note": "2p3/2 of surface Si bonded to Si and 2 Ge, and to In of the species; its sort is unchecked against measurements", "r²SCAN": -0.21, "HSE06": -0.19, "PBEsol": -0.16}], "agreement": {"margin": 0.1, "all methods": {"on_each_member's_sign": {"agree": 2, "disagree": 0}, "on_each_pair's_order": {"agree": 1, "disagree": 0}}, "HSE06 against r²SCAN": {"on_each_member's_sign": {"agree": 2, "disagree": 0}, "on_each_pair's_order": {"agree": 1, "disagree": 0}, "mean_difference": 0.01, "mean_absolute_difference_as_percent_of_the_mean_size": 4.9, "mean_absolute_difference_in_changes_between_members_as_percent_of_their_mean_size": 4.9}, "PBEsol against r²SCAN": {"on_each_member's_sign": {"agree": 2, "disagree": 0}, "on_each_pair's_order": {"agree": 1, "disagree": 0}, "mean_difference": 0.01, "mean_absolute_difference_as_percent_of_the_mean_size": 19.5, "mean_absolute_difference_in_changes_between_members_as_percent_of_their_mean_size": 19.5}}}]}